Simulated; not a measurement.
{"formula": "RbLiMg2Cl6", "space_group": "C2/c", "property": "refractive index and optical absorption", "method": {"name": "r²SCAN+rVV10 by independent particles, moved to HSE06's gap, without excitons, local fields, phonons or spin–orbit coupling", "program": "dft", "known_error": "In our tests on 54 crystals with direct gaps over 1.2 eV, it missed the refractive index measured below the gap by 3% on average, while Abbe numbers were about a quarter too high, and absorption near the edge was often only half the measured."}, "notes": ["The onsets rest on HSE06's gap, which is too narrow in such halides, and leave out excitons, which lower a real edge and so take back part of that error. In our tests on five, that gap lay from 1.5 eV under the measured edge of absorption to 0.3 above it.", "The remaining notes are on the crystal's structure and ground state.", "The gap of a halide in r²SCAN+rVV10 is typically 25 to 35% too narrow, by our tests."], "caution": "The crystal's structure or ground state is in some doubt; see the notes after the results.", "structure": {"cell": {"a": 13.52, "b": 11.972, "c": 7.582, "beta": 113.23}, "sites": [["Rb", "4e", 0, 0.1656, 0.25], ["Li", "4e", 0, 0.8227, 0.25], ["Mg", "8f", 0.1935, 0.4336, 0.1821], ["Cl", "8f", 0.1213, 0.2729, 0.0121], ["Cl", "8f", 0.1199, 0.0587, 0.6737], ["Cl", "8f", 0.1382, 0.4211, 0.4478]], "relaxed_in": "r²SCAN+rVV10", "starting_structure": "a calculated one from the Alexandria database"}, "values": {"refractive_index_at_long_wavelengths": 1.56, "electronic_permittivity": 2.44, "refractive_index_at_589_nm": 1.58, "birefringence_at_long_wavelengths": 0.009, "birefringence_at_589_nm": 0.009, "abbe_number": 51, "onset_of_direct_absorption_at_1_per_μm_eV": 6.44, "onset_above_band_gap_eV": 0.14, "onset_of_direct_absorption_at_10_per_μm_eV": 7.46, "direct_absorption_at_589_nm_per_μm": 0, "efficiency_of_an_ideal_solar_cell_0.5_μm_thick_by_direct_absorption_percent": 0.0}, "ground_state": {"method": "r²SCAN+rVV10", "program": "dft", "energy_above_hull_meV_per_atom": 110, "magnetic_order": "none"}, "notes_on_the_results": {"notes": ["Every transition is moved up by 0.78 eV, which makes the least direct gap 6.35 eV, as in HSE06. The band gap in HSE06 is 6.29 eV, and without phonons nothing is absorbed between the two.", "The transition across r²SCAN+rVV10's least direct gap, at Γ, is allowed: its Kane energy 2|p|²/m is 1.26 eV, as a mean over polarisations.", "Some polarisation reaches 1 per μm at 6.36 eV, and at 6.62 eV all of them do, a spread of 0.25 eV. The first polarisation lies at 26° from a and the last along b, 90° apart.", "Up to 13 eV, the mean ε₂, smoothed by 0.1 eV, has a peak of 3.9 at 10.6 eV.", "The remaining notes are on the crystal's structure and ground state.", "The crystal's relaxation moved far from the starting structure."]}, "run_times": {"this_property": ["HSE06 single point with band energies (20 atoms, 12 k-points, bands at 3 k-points): 17 s on 16 vCPUs (Intel Xeon).", "r²SCAN+rVV10 single point with independent-particle optics (20 atoms, 32 k-points, 16-point k-mesh for the optics, 182 bands, k·p interpolation between the k-points): 36 s on 16 vCPUs (Intel Xeon).", "r²SCAN+rVV10 single point with independent-particle optics (20 atoms, 32 k-points, 1 k-point for the optics, 62 empty bands): 20 s on 16 vCPUs (Intel Xeon).", "Together these used 19 vCPU-minutes."]}}